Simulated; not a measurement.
{"formula": "MnCl2·H2O", "space_group": "Pnma", "property": "magnetic ground state among collinear orders", "method": {"name": "r²SCAN+U+rVV10 (U = 1.7 eV on Mn)", "program": "dft", "known_error": "On oxides and halides with a U in our tests, it told rightly whether a magnet has a net moment or is an antiferromagnet in 158 of 184, missed measured ordered moments by 0.3 μB on average, and gave an order to 10 of 11 that really have none."}, "notes": ["The moments are spins alone, and a site's is that within a sphere whose radius is about 0.4 of its atom's shortest bond.", "A label such as Cl1 counts that element's sites, in the structure's order.", "In our tests on five chlorides and bromides, the gap in r²SCAN with a U was up to 1.5 eV too narrow."], "caution": "Some of these results are doubtful; see the notes after them.", "values": {"magnetic_order": "antiferromagnetic", "kind_of_order_is_decided_in_this_method": false, "net_moment_μB_per_formula_unit": 0.0, "site_moments_μB": {"Mn": [4.18, -4.18], "Cl1": [0.05, -0.05], "Cl2": [0.07, -0.07]}, "list_of_orders": [{"order": "spins opposed in none of the Mn–Mn pairs at 3.67 Å, none at 3.79 Å, all at 5.98 Å, half at 6.08 Å and half at 6.89 Å", "energy_meV_per_magnetic_atom": -0.5}, {"order": "the ground state's order (spins opposed in none of the Mn–Mn pairs at 3.67 Å, none at 3.79 Å, none at 5.98 Å, all at 6.08 Å and all at 6.89 Å)", "energy_meV_per_magnetic_atom": -0.5}, {"order": "parallel spins", "energy_meV_per_magnetic_atom": 0}, {"order": "spins opposed in all of the Mn–Mn pairs at 3.67 Å, half at 3.79 Å, half at 5.98 Å, half at 6.08 Å and none at 6.89 Å", "energy_meV_per_magnetic_atom": 0.1}]}, "structure": {"cell": {"a": 8.958, "b": 3.669, "c": 11.35}, "sites": [["Mn", "4c", 0.1835, 0.25, 0.0193], ["O", "4c", 0.3399, 0.25, 0.1572], ["H", "4c", 0.3136, 0.25, 0.2403], ["H", "4c", 0.4478, 0.25, 0.1496], ["Cl", "4c", 0.1855, 0.25, 0.4085], ["Cl", "4c", 0.4657, 0.25, 0.6287]], "relaxed_in": "r²SCAN+U+rVV10 (U = 1.7 eV on Mn)", "starting_structure": "a measured one, of the deuterated compound, from the Crystallography Open Database"}, "measured": ["The measured magnetic order is antiferromagnetic, down to about 0.5 K, from the heat capacity (Lukin et al., Journal of Applied Physics, 1991).", "A real order can be non-collinear, or repeat over a longer distance than any of the few arrangements that are calculated."], "ground_state": {"method": "r²SCAN+U+rVV10", "program": "dft", "energy_above_hull_meV_per_atom": 0}, "notes_on_the_results": {"notes": ["By their coarse meshes of k-points, the list's energies can be several meV off.", "The lowest orders that were compared lie within 1 meV per magnetic atom of each other, so in this method the crystal would order only below about 10 K, if at all, unless other pairs of spins couple more strongly.", "The magnetic order is undecided, since the lowest states are too close to rank with confidence. One of them has a net moment of 5.0 μB per formula unit, and the values are for another. Spins are parallel out to 5.98 Å, and opposed in all of the Mn–Mn pairs at 6.08 Å and in none at 6.43 Å. The spins form alternating (001) layers, 5.7 Å apart.", "This is the lowest state found from ten collinear starts. The list's distances and energies, per Mn, are from rougher runs with fewer k-points, on the structure relaxed from parallel spins. With the full k-points, and relaxed only where that promised a gain, this state lies 0.5 meV per Mn below parallel spins. The order that is lowest in the list has no final run to set against this one, so the pattern of the opposed spins is in doubt. The gap depends on the order: in r²SCAN+U+rVV10 and on the same k-points, another state, with a net moment of 5.0 μB per formula unit, has a gap that is 0.05 eV narrower. In the rougher runs, an opposed order at +0.1 meV per Mn has a gap in r²SCAN+U+rVV10 that is 0.61 eV wider than parallel spins'. The list leaves out further states, from +0.3 up."]}}